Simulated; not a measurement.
{"material": "amorphous As₇Ge₇S₄₃Te₄₃", "nominal_atomic_percent": {"As": 7.0, "Ge": 7.0, "S": 43.0, "Te": 43.0}, "how_its_cells_were_made": "A learned potential (a NEP) cooled 6 melts of about 100 atoms (starting temperature 1200 K) at 0.7 K/ps, under 0.3 GPa, and another, PET-MAD, annealed them. VASP, in r²SCAN+rVV10 without spin, then relaxed each glass's atoms and volume at 0 K. The melts were cooled under a load, which was chosen to bring six trial glasses near their measured densities. So fast a quench leaves more disorder than a real glass has, and the composition may really crystallise or unmix.", "cells": 6, "density": {"method": "The volume that VASP's r²SCAN+rVV10 gave after the learned potential's quench.", "known_error": "It was about 4% under the measured density in 32 chalcogenide glasses and films.", "g_per_cm3": 4.26}, "thermal_conductivity": {"method": "Calculated by the harmonic theory of Allen and Feldman, in r²SCAN+rVV10 without spin, by our plane-wave PAW DFT code. That relaxed each cell's atoms again at its volume, to 0.003 eV/Å, and found its force constants by perturbation theory, at 300 eV and Γ. They were interpolated to 4×4×4 wavevectors, with the long-ranged forces of the Born charges. Those forces are left out in cells 1, 2, 4, 5 and 6, where the filled and empty levels at that k-point, which may be a defect's, lie within 0.5 eV, and the levels there are smeared by 0.05 eV. A mode's diffusivity sums its couplings to the others by the heat flux, and we gave that sum's delta function a Gaussian's standard deviation of 0.39 to 0.42 meV, which is four spacings of the lower half of the modes. The modes have Bose–Einstein statistics, and the structure is frozen at every temperature. Anharmonicity, the long free paths of sound waves, any electrons' heat and a film's interfaces are left out.", "known_error": "It usually reads low, and it failed its check on changes. For about 35 chalcogenide glasses and films at room temperature, it gave a median of about 0.75 of the measured value, and 0.6 to 1.15 for eight in ten. Most bulk selenides read about 0.7, as did Ge₂Sb₂Te₅, the best-measured film, while one laboratory's films and two Te-rich glasses mostly read high. It followed the changes among bulk Ge–Ga–Se glasses, but among like tellurides it did worse than assuming none. Other temperatures are unchecked, and many such glasses soften or crystallise below 600 K.", "numerical_tests": "In tests on about ten chalcogenide cells, another k-point moved the value at 300 K by up to 4%, and the recommended 500 eV by about 1% at most. Leaving out the Born charges' forces lowered it by 2 to 6%. VASP's force constants, with our own sum, gave 7% more in one cell. Twice the atoms moved GeSe₂'s by −1 ± 3%.", "cautions": ["Some of these results are doubtful; see the notes after them."], "at_300_k_w_per_m_k": 0.14, "its_standard_error_over_the_cells": 0.002, "by_cell_at_300_k_w_per_m_k": {"1": 0.133, "2": 0.142, "3": 0.137, "4": 0.143, "5": 0.142, "6": 0.141}, "thermal_diffusivity_at_300_k_mm2_per_s": 0.112, "by_temperature_w_per_m_k": {"100 K": 0.128, "150 K": 0.135, "200 K": 0.137, "250 K": 0.139, "300 K": 0.14, "400 K": 0.141, "500 K": 0.141, "600 K": 0.141}, "notes_on_the_results": {"cautions": ["In cells 1 and 6, some interpolated modes away from Γ are imaginary, and are left out."]}}, "minimum_thermal_conductivity": {"method": "Cahill and Pohl's formula, for comparison, with the speeds of sound from Voigt's averages of VASP's r²SCAN+rVV10 elastic constants. For those a learned potential proposed how the ions follow a strain.", "known_error": "It reads high. For about 35 chalcogenides, the value at 300 K was a median 1.3 times the measured one, and 1.1 to 2.1 for eight in ten. Such cells' Young's moduli average about 14% under the measured ones, so the speeds are probably a little low.", "longitudinal_and_transverse_speeds_km_per_s": [2.32, 1.25], "at_300_k_w_per_m_k": 0.27, "at_high_temperature_w_per_m_k": 0.27}, "thermodynamics": {"method": "Our harmonic sums over the same r²SCAN+rVV10 modes of our DFT code, at constant volume.", "known_error": "They weren't checked against measurements. They leave out anharmonicity, expansion, the glass transition and the configurational entropy.", "heat_capacity_j_per_g_k": {"100 K": 0.211, "150 K": 0.251, "200 K": 0.273, "250 K": 0.286, "300 K": 0.294, "400 K": 0.303, "500 K": 0.307, "600 K": 0.31}, "vibrational_entropy_at_300_k_j_per_k_and_mole_of_atoms": 40.9, "zero_point_energy_mev_per_atom": 29.7}, "vibrations": {"method": "Our sums over the same harmonic r²SCAN+rVV10 modes and Allen–Feldman diffusivities of our DFT code, with the cells pooled. A participation ratio is 1 where all atoms share a mode's energy equally.", "known_error": "They weren't checked against measurements. In four cells of various glasses, VASP's wavenumbers agreed within about 5 cm⁻¹ (root mean square). So small a cell describes the lowest band poorly, and overstates a localised mode's participation ratio.", "columns": ["per cent of the modes", "their mean diffusivity in mm²/s", "per cent of the conductivity at 300 K", "their mean participation ratio at Γ", "per cent of the infrared intensity at Γ, by the Born charges of cell 3"], "by_wavenumber_per_cm": {"0 to 50": [18.3, 0.288, 50.6, 0.37, 3.9], "50 to 100": [24.7, 0.143, 33.7, 0.36, 11.2], "100 to 150": [16.3, 0.062, 9.4, 0.24, 13.3], "150 to 200": [13.4, 0.03, 3.7, 0.15, 11.8], "200 to 250": [3.0, 0.006, 0.2, 0.04, 5.6], "250 to 300": [4.3, 0.009, 0.3, 0.04, 10.1], "300 to 350": [8.8, 0.018, 1.2, 0.08, 14.9], "350 to 400": [7.5, 0.015, 0.8, 0.09, 21.6], "400 to 450": [2.4, 0.007, 0.1, 0.06, 6.7], "450 to 500": [1.1, 0.0, 0.0, 0.02, 0.2], "500 to 550": [0.3, 0.0, 0.0, 0.02, 0.4], "550 to 600": [0.1, 0.0, 0.0, 0.02, 0.3]}}, "run_times": ["r²SCAN+rVV10 relaxation, perturbation theory and Allen–Feldman sums in our DFT code, 5 runs (97 to 103 atoms): 715 to 984 s each on 16 vCPUs (AMD EPYC).", "r²SCAN+rVV10 relaxation, perturbation theory with a field and Allen–Feldman sums in our DFT code (97 atoms): 839 s on 16 vCPUs (AMD EPYC)."]}